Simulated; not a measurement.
{"formula": "CeCo2Ge2", "space_group": "I4/mmm", "property": "relaxed structure and formation energy", "method": {"name": "r²SCAN", "program": "dft", "known_error": "On magnetic metals in our tests, it missed measured formation enthalpies by 0.08 eV per atom and volumes by 2% on average."}, "notes": ["A learned potential took the relaxation's first steps, and DFT finished it. No distortion of lower symmetry was looked for, except any that an order of spins or orbitals brings, so the crystal may be unstable against one.", "The hull is built from a list of measured and predicted phases of these elements, in the same method. Most of those were relaxed by a learned potential and then loosely by DFT, which in a few left the potential's cell as it was.", "In our tests the cohesive energies of 22 transition metals missed by 0.4 eV per atom on average, and a compound carries its elements' errors in proportion.", "The states at the Fermi level are averaged over about 0.1 eV.", "The formation energy is relative to fcc Ce, ferromagnetic fcc Co (lower in r²SCAN than its usual form) and diamond Ge.", "r²SCAN leaves the 4f electron of trivalent Ce at the Fermi level, which can make an insulator a metal. A partly filled 4f shell has several states in r²SCAN, and a calculation can end in one that is up to 0.1 eV per atom above the lowest. r²SCAN puts the magnetic metals Cr, Fe and Co too low in energy beside many of their compounds, so one that has been made can seem unstable, most of all where that element is among its competing phases. In our tests, the formation energies of CoSb, Co₂P, Zr₂Co, HfCo₂, FeGe, FeSi and Cr₃Si lay about 0.1 to 0.2 eV per atom above measured ones, but those of Pt's alloys with Cr or Fe (CrPt₃, FePt, FePt₃ and Fe₃Pt) lay about as far below.", "r²SCAN can give a metal moments that are too large, or that the real one lacks, and can choose the wrong order.", "The moment on Ce is the spin alone, without the orbital moment, which opposes the spin and is usually larger."], "caution": "Some of these results are doubtful; see the notes after them.", "values": {"formation_energy_eV_per_atom": -0.539, "energy_above_hull_meV_per_atom": 0, "cohesive_energy_eV_per_atom": 4.78, "band_gap_eV": 0.0, "states_at_fermi_level_per_eV_per_atom": 0.78, "unenhanced_sommerfeld_coefficient_mJ_per_K2_per_mol_of_atoms": 1.85, "density_g_per_cm3": 8.1, "volume_Å3_per_atom": 16.54, "magnetic_order": "ferrimagnetic", "kind_of_order_is_decided_in_this_method": true, "net_moment_μB_per_formula_unit": 0.98, "dimensions_of_bonding": 3, "is_polar": false, "nearest_neighbours_Å": {"Co–Ge": 2.34, "Ce–Co": 3.18}, "neighbours": {"Ce": "8 Co at 3.18 Å and 8 Ge at 3.21 Å [2 more Ge at 3.51 Å]", "Co": "4 Ge at 2.34 Å, 4 Co at 2.93 Å and 4 Ce at 3.18 Å", "Ge": "4 Co at 2.34 Å, 1 Ge at 2.62 Å and 4 Ce at 3.21 Å [1 more Ce at 3.51 Å]"}, "lowest_mixture_of_other_formulas": [{"formula": "CeCoGe2", "space_group": "Cmcm", "share_of_atoms": 0.8, "formation_energy_eV_per_atom": -0.632, "structure_is_from": "the Materials Project"}, {"formula": "Co", "share_of_atoms": 0.2}], "energy_above_that_mixture_meV_per_atom": -33}, "structure": {"cell": {"a": 4.144, "c": 9.631}, "sites": [["Ce", "2a", 0, 0, 0], ["Co", "4d", 0, 0.5, 0.25], ["Ge", "4e", 0, 0, 0.364]], "relaxed_in": "r²SCAN", "before_relaxation": {"source": "a calculated one from the Materials Project", "space_group": "I4/mmm", "cell": {"a": 4.144, "c": 9.625}, "sites": [["Ce", "2a", 0, 0, 0], ["Co", "4d", 0, 0.5, 0.25], ["Ge", "4e", 0, 0, 0.3636]]}}, "measured": ["Measurements find no magnetic order, down to 0.4 K, by heat capacity and magnetisation, on a single crystal (Kong et al., arXiv:1311.3321, 2013)."], "notes_on_the_results": {"notes": ["Learned potentials relaxed some other structures of this formula and put them higher, and DFT didn't calculate them, so one may still be lower. The nearest is in space group P4/nmm, and is estimated to lie about 50 meV per atom higher.", "The relaxed crystal is itself among the listed phases, one from the Materials Project, and the Materials Project or the COD lists a sample in its space group."]}, "run_times": {"relaxation_and_ground_state": ["r²SCAN single point, 10 runs: from 15 s (5 atoms, 512 k-points, light settings) to 4.8 min (10 atoms, 256 k-points, spin-polarised, light settings) on 4 vCPUs (AMD EPYC), summing to 17 min.", "r²SCAN single point, 4 runs (10 atoms, spin-polarised): from 28 s (256 k-points, light settings) to 2.8 min (576 k-points) on 16 vCPUs (AMD EPYC), summing to 5.6 min.", "r²SCAN relaxation (5 atoms, 512 k-points, spin-polarised, 7 steps): 3.2 min on 4 vCPUs (AMD EPYC).", "r²SCAN relaxation, 3 runs (spin-polarised): from 68 s (5 atoms, 1,125 k-points, 5 steps) to 2.7 min (10 atoms, 240 k-points, 6 steps) on 16 vCPUs (AMD EPYC), summing to 6.2 min.", "r²SCAN single point with band energies (5 atoms, 1,152 k-points, bands at 284 k-points, spin-polarised): 37 s on 16 vCPUs (AMD EPYC).", "Together these used 4.6 vCPU-hours."]}}